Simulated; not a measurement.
{"formula": "C14H12O2S2", "space_group": "P-1", "property": "band gap", "method": {"name": "HSE06, without phonons or spin–orbit coupling, but for the values that name the coupling", "program": "dft", "known_error": "In our tests on crystals of molecules or rare-gas atoms, HSE06's gap was 2 to 4.6 eV narrower than our G₀W₀'s and 3.8 narrower than one measured band gap, though 0.3 above one edge of absorption."}, "notes": ["HSE06's band edges were sought on its k-mesh, at points where the ground state's bands lie at or near their edges, and where its own levels pointed to a narrower gap. So a place that symmetry doesn't fix is usually taken from those bands, and is only rough.", "Coordinates of k are in the reciprocal axes of the conventional cell."], "structure": {"cell": {"a": 7.611, "b": 8.44, "c": 10.301, "alpha": 100.96, "beta": 95.79, "gamma": 113.47}, "sites": [["C", "2i", 0.0052, 0.3251, 0.3878], ["C", "2i", 0.0217, 0.7883, 0.5253], ["C", "2i", 0.0485, 0.0976, 0.8531], ["C", "2i", 0.0557, 0.7007, 0.9525], ["C", "2i", 0.1467, 0.9347, 0.1541], ["C", "2i", 0.1421, 0.3375, 0.0553], ["C", "2i", 0.1543, 0.7125, 0.7121], ["C", "2i", 0.2011, 0.9314, 0.5381], ["C", "2i", 0.1904, 0.2314, 0.9569], ["C", "2i", 0.1994, 0.8342, 0.0562], ["C", "2i", 0.1965, 0.4827, 0.4081], ["C", "2i", 0.3029, 0.4899, 0.1571], ["C", "2i", 0.3352, 0.8527, 0.7237], ["C", "2i", 0.3588, 0.9636, 0.6368], ["H", "2i", 0.1004, 0.2404, 0.5537], ["H", "2i", 0.0904, 0.0195, 0.7771], ["H", "2i", 0.1824, 0.5977, 0.3832], ["H", "2i", 0.2194, 1.0188, 0.4709], ["H", "2i", 0.257, 0.04, 0.2353], ["H", "2i", 0.2737, 0.5202, 0.512], ["H", "2i", 0.2719, 0.6065, 0.184], ["H", "2i", 0.3503, 0.8559, 0.0583], ["H", "2i", 0.343, 0.258, 0.9624], ["H", "2i", 0.4384, 0.5279, 0.1189], ["H", "2i", 0.454, 0.8706, 0.801], ["H", "2i", 0.4982, 0.0756, 0.6458], ["O", "2i", 0.3444, 0.6211, 0.8898], ["O", "2i", 0.4375, 0.3862, 0.6178], ["S", "2i", 0.1382, 0.5759, 0.8298], ["S", "2i", 0.3793, 0.4483, 0.3174]], "relaxed_in": "r²SCAN+rVV10", "starting_structure": "a measured one from the Crystallography Open Database"}, "values": {"band_gap_eV": 4.24, "gap_type": "indirect", "valence_top_at": "zone-boundary point k = (0.5, −0.5, 0)", "conduction_bottom_at": "near k = (0.37, −0.2, 0.42)", "least_direct_gap_eV": 4.28, "least_direct_gap_at": "zone-boundary point k = (0.5, −0.5, 0.5)", "band_gap_with_spin_orbit_eV": 4.24}, "ground_state": {"method": "r²SCAN+rVV10", "program": "dft", "energy_above_hull_meV_per_atom": 227, "band_gap_eV": 3.35, "magnetic_order": "none"}, "notes_on_the_results": {"notes": ["Spin–orbit coupling doesn't change the gap in r²SCAN on this structure, and so is taken not to change HSE06's.", "The remaining notes are on the crystal's structure and ground state.", "Its volume ends 6% smaller than in the measured structure from which it began. The calculation leaves out thermal and zero-point expansion."]}, "run_times": {"this_property": ["HSE06 single point with band energies (60 atoms, 12 k-points, bands at 7 k-points): 53 s on 16 vCPUs (Intel Xeon).", "r²SCAN single point, 2 runs (60 atoms): 6 s (18 k-points) and 22 s (75 k-points) on 16 vCPUs (Intel Xeon).", "r²SCAN single point with band energies, 3 runs (60 atoms, 18 k-points): from 13 s (bands at 30 k-points) to 55 s (bands at 95 k-points) on 16 vCPUs (Intel Xeon), summing to 90 s.", "r²SCAN+SOC single point with band energies (60 atoms, 18 k-points, with a search for the band edges over many further k-points): 74 s on 16 vCPUs (Intel Xeon).", "Together these used 65 vCPU-minutes.", "Of these, the runs added for a study of the band edges with spin–orbit coupling (methods run: r²SCAN, r²SCAN+SOC) used 51 vCPU-minutes.", "A calculation may also rest on runs that weren't added for it."]}}